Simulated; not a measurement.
{"formula": "NbC", "space_group": "Fm-3m", "property": "core-level binding energy in X-ray photoemission", "of": {"line": "Nb 3d5/2"}, "method": {"name": "HSE06 without the valence electrons' spin–orbit coupling, with a core electron lifted to the Fermi level on one atom in a supercell of 32 atoms, and the valence electrons relaxed (ΔSCF)", "program": "dft", "known_error": "In our tests without moments, this calculation in HSE06 put 15 measured lines of elements past Ti too low by 0.4 to 2.8 eV, so only differences between one element's crystals should be set against measurements."}, "notes": ["The energies are the calculation's own, with no measured line to set their scale. In the supercell, the DFT code's search for a lower state of the electrons was off. Satellites, vibrations and surfaces are left out."], "structure": {"cell": {"a": 4.482}, "sites": [["Nb", "4a", 0, 0, 0], ["C", "4b", 0.5, 0.5, 0.5]], "relaxed_in": "r²SCAN", "starting_structure": "a measured one from the Crystallography Open Database"}, "values": {"binding_energy_from_the_fermi_level_eV": 203.0, "counted_from": "the Fermi level"}, "ground_state": {"method": "r²SCAN", "program": "dft", "energy_above_hull_meV_per_atom": 5, "magnetic_order": "none"}, "notes_on_the_results": {"notes": ["The same calculation in plain r²SCAN gives 204.33 eV. Part of that difference is the core's own, and alike in all of the element's crystals.", "The energies include −0.07 eV, by which a finer search of the k-points moves their zero in the ground state's own functional."]}, "run_times": {"this_property": ["HSE06 single point (2 atoms, 1,024 k-points): 8 s on 16 vCPUs (AMD EPYC).", "HSE06 ΔSCF core-level binding energy from a ground state and a spin-polarised core-hole run (32 atoms, 4×4×4 k-mesh): 2.5 min on 16 vCPUs (AMD EPYC).", "r²SCAN single point (2 atoms, 1,024 k-points): 2 s on 4 vCPUs (AMD EPYC).", "r²SCAN ΔSCF core-level binding energy from a ground state and a spin-polarised core-hole run (32 atoms, 4×4×4 k-mesh): 9 s on 16 vCPUs (AMD EPYC).", "Together these used 45 vCPU-minutes."]}}